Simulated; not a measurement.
{"formula": "Hf5Mn4Pt", "space_group": "P4/mmm", "property": "altermagnetism and spin splitting", "method": {"name": "r²SCAN", "program": "dft", "known_error": "Its classing of a given order agreed with a second analysis for all 137 antiferromagnets in our tests, so it is as sure as the calculated order and structure."}, "notes": ["The values leave out spin–orbit coupling.", "The remaining notes are on the crystal's structure and ground state.", "r²SCAN can give a metal moments that are too large, or that the real one lacks, and can choose the wrong order.", "r²SCAN's large moments on Mn made several metals' volumes over 5% too large in our tests."], "caution": "The crystal's structure or ground state is in some doubt; see the notes after the results.", "values": {"is_altermagnet": false, "largest_spin_moment_within_a_sphere_μB": 3.01}, "structure": {"cell": {"a": 3.217, "c": 16.189}, "sites": [["Hf", "1a", 0, 0, 0], ["Hf", "2g", 0, 0, 0.208], ["Hf", "2g", 0, 0, 0.3948], ["Mn", "2h", 0.5, 0.5, 0.1026], ["Mn", "2h", 0.5, 0.5, 0.304], ["Pt", "1d", 0.5, 0.5, 0.5]], "relaxed_in": "r²SCAN", "starting_structure": "a calculated one from the Alexandria database"}, "ground_state": {"method": "r²SCAN", "program": "dft", "energy_above_hull_meV_per_atom": 122, "magnetic_order": "antiferromagnetic"}, "notes_on_the_results": {"notes": ["In the calculated order, spins are parallel out to 3.22 Å, and opposed in all of the Mn1–Mn1 pairs at 3.32 Å and in none at 4.55 Å. An element's sites are numbered as they come in the structure. The real crystal's pattern can be another.", "It isn't an altermagnet, since an inversion takes one spin's atoms to the other's, which makes the two spins' bands the same at every k-point. None of the orders that were searched is one.", "The remaining notes are on the crystal's structure and ground state.", "Against the structure on which the magnetic orders were first compared, the lowest one's relaxation strains the crystal by up to 1.9% and shifts atoms by up to 0.11 Å."]}}